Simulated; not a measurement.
{"formula": "Sr2Pd6GaSn", "space_group": "C2/m", "property": "Bader charges", "method": {"name": "r²SCAN, with Bader's analysis of the density", "program": "our DFT code", "known_error": "In our tests on over 100 crystals, our DFT code's and VASP's mean charges of an element differed by 0.01 e in the median, and by about 0.3 e at most, in perchlorates, where our DFT code's match a calculation with all the electrons."}, "notes": ["Sites are numbered by element in the order of the structure's list, and are given only where an element's atoms differ by 0.05 e or more.", "A Bader charge is not an oxidation state: in a salt it's usually smaller, and in an alloy it also counts how the atoms share the space.", "Our own script averages the atoms' charges, and gives any maximum of the density on a bond between two like atoms of a non-metal or metalloid to those atoms.", "Electrons between the atoms, as in an electride, count as an atom's unless the density has a maximum there.", "The values leave out spin–orbit coupling."], "values": {"mean_charges_e": {"Sr": 1.45, "Pd": -0.6, "Ga": 0.36, "Sn": 0.36}, "charges_of_unlike_sites_e": {"Pd1": -0.51, "Pd2": -0.65}, "mean_basin_volumes_Å3": {"Sr": 19.9, "Pd": 23.2, "Ga": 16.0, "Sn": 22.7}}, "structure": {"cell": {"a": 12.252, "b": 5.607, "c": 8.577, "beta": 132.32}, "sites": [["Sr", "4i", 0.2531, 0, 0.7141], ["Pd", "4i", 0.2468, 0, 0.1009], ["Pd", "8j", 0.0131, 0.2463, 0.7691], ["Ga", "2a", 0, 0, 0], ["Sn", "2d", 0, 0.5, 0.5]], "relaxed_in": "r²SCAN", "starting_structure": "a calculated one from the Alexandria database"}, "ground_state": {"method": "r²SCAN", "program": "our DFT code", "energy_above_hull_meV_per_atom": 79, "magnetic_order": "none"}, "run_times": {"this_property": ["Our DFT code, r²SCAN single point with Bader charges (10 atoms, 384 k-points): 9 s on 16 vCPUs (AMD EPYC)."]}}